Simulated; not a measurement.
{"series": "A molecule parts over two of the surface's atoms (the proton's relay: none; the surface: fluorinated β-Ga₂O₃(010), with 2.9 terminal F and 8.7 bridging F per nm²; the site: 1; the cation's halogens: F₃; the atoms to which its halves are drawn: Ga and O)", "what_changes": "the etchant", "about": "These values are gathered from the members' own records, and the series may have further members that aren't given here. A pair of members is compared in the methods that have both. The methods disagree on it if two put it in opposite orders, each by more than any stated margin, and it's otherwise too close to tell if one is within that margin. Signs are counted likewise. A percentage is null where the mean size is within the margin. Agreement between methods doesn't show that they're right.", "quantities": [{"quantity": "the adsorption energy, in eV", "methods_and_checks": ["Plane-wave PAW DFT on slabs in VASP 6.6.1, with no zero-point terms. A learned potential proposed the structures, r²SCAN+rVV10 converged them, and any other method is a single point on those. This sort of step hasn't been checked against measurements. Where 17 saddles from the same search were set against experiments, mostly for small molecules on silicon and metals, r²SCAN+rVV10's energy from the gas was off by 0.38 eV on average (70% of their mean size), and too low in 16. These checks, and any counts of repeated searches, are from calculations in our DFT code, another code. The quickest 26 of 28 steps that were searched afresh in both codes had the same sort of outcome, though in one a search found only a part of the path. Their r²SCAN+rVV10 barriers and other energies differed by a mean 0.018 eV (under 2%), and by at most 0.05 eV but for two reaction energies (0.13 and 0.28 eV), whose searches probably found different products. The other 2 weren't compared. RPBE has no dispersion term, so can put a state that dispersion binds, as it does a large adsorbed molecule, far too high. The methods' agreement is therefore also counted without it."], "members": [{"member": "HCl", "note": "Its own record lists a doubt. In its path's product the new halogen also bridges to a second cation, Ga127.", "r²SCAN+rVV10": -1.08, "HSE06-D3(BJ)": -0.96, "rev-vdW-DF2": -0.92, "RPBE": -0.4}, {"member": "HF", "r²SCAN+rVV10": -1.39, "HSE06-D3(BJ)": -1.18, "rev-vdW-DF2": -1.16, "RPBE": -0.72}], "agreement": {"margin": 0.03, "all methods but RPBE": {"on_each_member's_sign": {"agree": 2, "disagree": 0}, "on_each_pair's_order": {"agree": 1, "disagree": 0}}, "all methods": {"on_each_member's_sign": {"agree": 2, "disagree": 0}, "on_each_pair's_order": {"agree": 1, "disagree": 0}}, "HSE06-D3(BJ) against r²SCAN+rVV10": {"on_each_member's_sign": {"agree": 2, "disagree": 0}, "on_each_pair's_order": {"agree": 1, "disagree": 0}, "mean_difference": 0.165, "mean_absolute_difference_as_percent_of_the_mean_size": 13.4, "mean_absolute_difference_in_changes_between_members_as_percent_of_their_mean_size": 29.0}, "rev-vdW-DF2 against r²SCAN+rVV10": {"on_each_member's_sign": {"agree": 2, "disagree": 0}, "on_each_pair's_order": {"agree": 1, "disagree": 0}, "mean_difference": 0.195, "mean_absolute_difference_as_percent_of_the_mean_size": 15.8, "mean_absolute_difference_in_changes_between_members_as_percent_of_their_mean_size": 22.6}, "RPBE against r²SCAN+rVV10": {"on_each_member's_sign": {"agree": 2, "disagree": 0}, "on_each_pair's_order": {"agree": 1, "disagree": 0}, "mean_difference": 0.675, "mean_absolute_difference_as_percent_of_the_mean_size": 54.7, "mean_absolute_difference_in_changes_between_members_as_percent_of_their_mean_size": 3.2}}}, {"quantity": "the reaction energy, in eV", "methods_and_checks": ["Plane-wave PAW DFT on slabs in VASP 6.6.1, with no zero-point terms. A learned potential proposed the structures, r²SCAN+rVV10 converged them, and any other method is a single point on those. This sort of step hasn't been checked against measurements. Where 17 saddles from the same search were set against experiments, mostly for small molecules on silicon and metals, r²SCAN+rVV10's energy from the gas was off by 0.38 eV on average (70% of their mean size), and too low in 16. These checks, and any counts of repeated searches, are from calculations in our DFT code, another code. The quickest 26 of 28 steps that were searched afresh in both codes had the same sort of outcome, though in one a search found only a part of the path. Their r²SCAN+rVV10 barriers and other energies differed by a mean 0.018 eV (under 2%), and by at most 0.05 eV but for two reaction energies (0.13 and 0.28 eV), whose searches probably found different products. The other 2 weren't compared. RPBE has no dispersion term, so can put a state that dispersion binds, as it does a large adsorbed molecule, far too high. The methods' agreement is therefore also counted without it."], "members": [{"member": "HCl", "note": "Its own record lists a doubt. It's to the lowest product found, which is at another bond or site than the path.", "r²SCAN+rVV10": -1.1, "HSE06-D3(BJ)": -1.03, "rev-vdW-DF2": -0.9, "RPBE": -0.37}, {"member": "HF", "note": "Its path ends as *GaF₃–F + H (on 1 O).", "r²SCAN+rVV10": -0.96, "HSE06-D3(BJ)": -0.79, "rev-vdW-DF2": -0.74, "RPBE": -0.33}], "agreement": {"margin": 0.03, "all methods but RPBE": {"on_each_member's_sign": {"agree": 2, "disagree": 0}, "on_each_pair's_order": {"agree": 1, "disagree": 0}}, "all methods": {"on_each_member's_sign": {"agree": 2, "disagree": 0}, "on_each_pair's_order": {"agree": 1, "disagree": 0}}, "HSE06-D3(BJ) against r²SCAN+rVV10": {"on_each_member's_sign": {"agree": 2, "disagree": 0}, "on_each_pair's_order": {"agree": 1, "disagree": 0}, "mean_difference": 0.12, "mean_absolute_difference_as_percent_of_the_mean_size": 11.7, "mean_absolute_difference_in_changes_between_members_as_percent_of_their_mean_size": 71.4}, "rev-vdW-DF2 against r²SCAN+rVV10": {"on_each_member's_sign": {"agree": 2, "disagree": 0}, "on_each_pair's_order": {"agree": 1, "disagree": 0}, "mean_difference": 0.21, "mean_absolute_difference_as_percent_of_the_mean_size": 20.4, "mean_absolute_difference_in_changes_between_members_as_percent_of_their_mean_size": 14.3}, "RPBE against r²SCAN+rVV10": {"on_each_member's_sign": {"agree": 2, "disagree": 0}, "on_each_pair's_order": {"agree": 1, "disagree": 0}, "mean_difference": 0.68, "mean_absolute_difference_as_percent_of_the_mean_size": 66.0, "mean_absolute_difference_in_changes_between_members_as_percent_of_their_mean_size": 71.4}}}]}